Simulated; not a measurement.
{"formula": "Nd3N2SeBr", "space_group": "Pnma", "property": "refractive index and optical absorption", "method": {"name": "r²SCAN+rVV10 by independent particles, moved to HSE06's gap, without excitons, local fields, phonons or spin–orbit coupling", "program": "our DFT code", "known_error": "We have no test with 4f electrons held in the core, and in our tests on 54 other crystals with direct gaps over 1.2 eV, it missed the refractive index measured below the gap by 3% on average."}, "notes": ["The 4f electrons of Nd are held in the core, so every transition from or to them is missing, and the real crystal can absorb light below these onsets.", "The onsets share the error of HSE06's gap. In our tests on six semiconductors with 4f electrons in the core, HSE06's gap was narrower than the measured one, mostly an edge of absorption, by 0.35 eV on average and by up to 0.6.", "The remaining notes are on the crystal's structure and ground state.", "Nd is calculated as trivalent, with its 4f electrons held in the core, so their moment and levels are left out. Its PAW file is pslibrary's, regenerated with an added f projector that was set by agreement with VASP.", "The gap in r²SCAN+rVV10 is typically 20 to 30% too narrow, by our tests."], "caution": "Some of these results are doubtful; see the notes after them.", "values": {"refractive_index_at_long_wavelengths": 2.47, "electronic_permittivity": 6.11, "refractive_index_at_589_nm": 2.66, "refractive_index_at_589_nm_by_polarisation": {"along a": 2.63, "along b": 2.64, "along c": 2.69}, "birefringence_at_long_wavelengths": 0.048, "birefringence_at_589_nm": 0.06, "abbe_number": null, "onset_of_direct_absorption_at_1_per_μm_eV": 1.85, "onset_above_band_gap_eV": 0.01, "onset_of_direct_absorption_at_10_per_μm_eV": 3.17, "direct_absorption_at_589_nm_per_μm": 1.4, "efficiency_of_an_ideal_solar_cell_0.5_μm_thick_by_direct_absorption_percent": 23.4}, "structure": {"cell": {"a": 13.19, "b": 4.099, "c": 12.599}, "sites": [["Nd", "4c", 0.0225, 0.25, 0.1151], ["Nd", "4c", 0.1981, 0.25, 0.8445], ["Nd", "4c", 0.4108, 0.25, 0.1101], ["N", "4c", 0.0528, 0.25, 0.9331], ["N", "4c", 0.3567, 0.25, 0.2721], ["Se", "4c", 0.4352, 0.25, 0.8539], ["Br", "4c", 0.257, 0.25, 0.5593]], "relaxed_in": "r²SCAN+rVV10", "starting_structure": "a calculated one from the Materials Project"}, "ground_state": {"method": "r²SCAN+rVV10", "program": "our DFT code", "energy_above_hull_meV_per_atom": 98, "magnetic_order_without_4f_moments": "none"}, "notes_on_the_results": {"notes": ["Every transition is moved up by 0.57 eV, which makes the least direct gap 1.85 eV, as in HSE06. That is also its band gap, to within 0.02 eV.", "The transition across r²SCAN+rVV10's least direct gap, at Γ, is forbidden or nearly so: its Kane energy 2|p|²/m is under 0.01 eV. The first transition at that point whose mean Kane energy is 1 eV or more lies 1.90 eV higher.", "Some polarisation reaches 1 per μm at 1.85 eV, and at 2.66 eV all of them do, a spread of 0.81 eV. By axis, it is first reached at 1.85 eV along a, 2.66 eV along b and 1.85 eV along c.", "Up to 9 eV, the mean ε₂, smoothed by 0.1 eV, has a peak of 7.5 at 6.8 eV.", "Light of 589 nm lies above the direct gap, so the index there is the real part of a complex one, which we haven't tested and which can change fast with the wavelength. The mean index rises by 0.0309 from 656 to 486 nm, for an Abbe number of 53.6, which doesn't count, since the crystal absorbs at or near those wavelengths.", "Sunlight (AM1.5G) offers 18.4 mA/cm² above the band gap of 1.84 eV, of which a film 500 nm thick on a mirror, with no reflection at its front, absorbs 16.5. With only the radiative loss of a perfect absorber with that gap, a film's efficiency would be 23.4%."]}, "run_times": {"this_property": ["Our DFT code, HSE06 single point with band energies (28 atoms, 12 k-points, bands at 6 k-points): 6.7 min on 32 vCPUs (AMD EPYC).", "Our DFT code, r²SCAN+rVV10 single point with independent-particle optics (28 atoms, 32 k-points, 317 bands, k·p interpolation between the k-points): 92 s on 16 vCPUs (AMD EPYC).", "Our DFT code, r²SCAN+rVV10 single point with independent-particle optics (28 atoms, 32 k-points, 1 k-point for the optics, 101 empty bands): 42 s on 16 vCPUs (AMD EPYC).", "Together these used 4.2 vCPU-hours."]}}